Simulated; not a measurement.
{"formula": "Dy3CuGeSe7", "space_group": "P6_3", "property": "electric field gradients and quadrupole couplings", "method": {"name": "r²SCAN", "program": "our DFT code", "known_error": "In our tests on 74 crystals, 83 quadrupole couplings of various elements lay typically 10% from the measured ones, and within 25% four times in five, though small ones can be far off."}, "notes": ["The gradients are for atoms at rest. Vzz is the tensor's principal value of largest size. A coupling is the size of eQVzz/h, for the isotope's tabulated quadrupole moment Q (Stone, IAEA, INDC(NDS)-0833, 2021). A site's number counts its element's sites in the structure's order.", "Any hyperfine field from the 4f moments of Dy is left out.", "The remaining notes are on the crystal's structure and ground state.", "Dy is calculated as trivalent, with its 4f electrons held in the core, so their moment and levels are left out. Its PAW file is pslibrary's, regenerated with an added f projector that was set by agreement with VASP.", "r²SCAN puts Cu's and Ag's filled d levels too high, so such a compound's gap is typically 0.6 to 1.1 eV too narrow, and can close."], "structure": {"cell": {"a": 10.234, "c": 6.168}, "sites": [["Dy", "6c", 0.1411, 0.3574, 0], ["Cu", "2a", 0, 0, 0.4271], ["Ge", "2b", "1/3", "2/3", 0.5832], ["Se", "2b", "1/3", "2/3", 0.2031], ["Se", "6c", 0.0931, 0.5719, 0.746], ["Se", "6c", 0.107, 0.262, 0.4485]], "relaxed_in": "r²SCAN", "starting_structure": "a measured one from the Crystallography Open Database"}, "values": {"sites": {"Dy": {"Vzz_1e21_V_per_m2": null}, "Cu": {"Vzz_1e21_V_per_m2": 8.06, "asymmetry": 0.0, "Vzz_axis": "along c", "isotope": "63Cu", "quadrupole_coupling_size_MHz": 42.9, "highest_NQR_line_MHz": 21.4}, "Ge": {"Vzz_1e21_V_per_m2": -1.17, "asymmetry": 0.0, "isotope": "73Ge", "quadrupole_coupling_size_MHz": 5.55, "highest_NQR_line_MHz": 0.924}, "Se1": {"Vzz_1e21_V_per_m2": 32.2, "asymmetry": 0.0}, "Se2": {"Vzz_1e21_V_per_m2": 30.6, "asymmetry": 0.09}, "Se3": {"Vzz_1e21_V_per_m2": 5.65, "asymmetry": 0.65}}}, "ground_state": {"method": "r²SCAN", "program": "our DFT code", "energy_above_hull_meV_per_atom": 7, "magnetic_order_without_4f_moments": "none"}, "notes_on_the_results": {"notes": ["In 10²¹ V/m², Vzz comes out as −10.4 (asymmetry 0.60) at Dy. That isn't given as a value, since the 4f electrons are frozen as a round shell, which leaves out their own gradient.", "By Löwdin's projections, Cu's d orbitals hold 9.78 electrons, and dxy + dx²−y² − (dxz + dyz)/2 − dz² is −0.09, with z along the axis of Vzz. These counts move charge from anions to cations, so they compare only between sites with like neighbours, and to about 0.03 electron. A positive imbalance makes Vzz more positive, but uneven p orbitals, which aren't counted, often outweigh it."]}, "run_times": {"this_property": ["Our DFT code, r²SCAN single point with electric field gradients (24 atoms, 96 k-points): 29 s on 16 vCPUs (AMD EPYC).", "Our DFT code, r²SCAN single point (24 atoms, 96 k-points): 44 s on 16 vCPUs (AMD EPYC).", "Together these used 19 vCPU-minutes."]}}